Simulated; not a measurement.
{"formula": "Er3GaS6", "space_group": "Cmc2_1", "property": "electric field gradients and quadrupole couplings", "method": {"name": "r²SCAN", "program": "our DFT code", "known_error": "In our tests on 74 crystals, 83 quadrupole couplings of various elements lay typically 10% from the measured ones, and within 25% four times in five, though small ones can be far off."}, "notes": ["The gradients are for atoms at rest. Vzz is the tensor's principal value of largest size. A coupling is the size of eQVzz/h, for the isotope's tabulated quadrupole moment Q (Stone, IAEA, INDC(NDS)-0833, 2021). A site's number counts its element's sites in the structure's order.", "Any hyperfine field from the 4f moments of Er is left out.", "The remaining notes are on the crystal's structure and ground state.", "Er is calculated as trivalent, with its 4f electrons held in the core, so their moment and levels are left out. Its PAW file is pslibrary's, regenerated with an added f projector that was set by agreement with VASP.", "The gap in r²SCAN is usually too narrow, but the 4f levels that are left out, above all Pr's and Tb's, can really lie inside a wide gap, and make the real one narrower still."], "caution": "Some of these results are doubtful; see the notes after them.", "values": {"sites": {"Er1": {"Vzz_1e21_V_per_m2": null}, "Er2": {"Vzz_1e21_V_per_m2": null}, "Ga": {"Vzz_1e21_V_per_m2": -2.8, "asymmetry": 0.86, "Vzz_axis": "along c (towards a neighbouring S)", "isotope": "69Ga", "quadrupole_coupling_size_MHz": 11.6, "highest_NQR_line_MHz": 6.47}, "S1": {"Vzz_1e21_V_per_m2": 11.1, "asymmetry": 0.14, "isotope": "33S", "quadrupole_coupling_size_MHz": 18.7, "highest_NQR_line_MHz": 9.38}, "S2": {"Vzz_1e21_V_per_m2": 5.49, "asymmetry": 0.13, "isotope": "33S", "quadrupole_coupling_size_MHz": 9.22, "highest_NQR_line_MHz": 4.62}, "S3": {"Vzz_1e21_V_per_m2": 7.76, "asymmetry": 0.45, "isotope": "33S", "quadrupole_coupling_size_MHz": 13.0, "highest_NQR_line_MHz": 6.72}, "S4": {"Vzz_1e21_V_per_m2": 1.36, "asymmetry": 0.95, "isotope": "33S", "quadrupole_coupling_size_MHz": 2.28, "highest_NQR_line_MHz": 1.3}}}, "structure": {"cell": {"a": 10.581, "b": 13.147, "c": 6.39}, "sites": [["Er", "4a", 0, 0.0975, 0], ["Er", "8b", 0.1849, 0.4006, 0.09], ["Ga", "4a", 0, 0.2987, 0.6259], ["S", "4a", 0, 0.2826, 0.2739], ["S", "4a", 0, 0.4596, 0.7726], ["S", "8b", 0.1659, 0.232, 0.8067], ["S", "8b", 0.1628, 0.0311, 0.2936]], "relaxed_in": "r²SCAN", "starting_structure": "a measured one from the Crystallography Open Database"}, "ground_state": {"method": "r²SCAN", "program": "our DFT code", "energy_above_hull_meV_per_atom": 0, "magnetic_order_without_4f_moments": "none"}, "notes_on_the_results": {"notes": ["In 10²¹ V/m², Vzz comes out as +7.82 (asymmetry 0.98) at Er1 and −12.5 (asymmetry 0.43) at Er2. That isn't given as a value, since the 4f electrons are frozen as a round shell, which leaves out their own gradient.", "By Löwdin's projections, Ga's p orbital along the axis of Vzz holds 0.60 electrons, and the two across it 0.55 each on average. These counts move charge from anions to cations, so they compare only between sites with like neighbours, and to about 0.03 electron. In our tests an imbalance of under 0.2 electron followed the gradient poorly.", "Where the asymmetry is near 1, Vzz's sign and axis say little."]}, "run_times": {"this_property": ["Our DFT code, r²SCAN single point with electric field gradients (20 atoms, 90 k-points): 39 s on 4 vCPUs (AMD EPYC).", "Our DFT code, r²SCAN single point (20 atoms, 90 k-points): 45 s on 4 vCPUs (AMD EPYC).", "Together these used 5.6 vCPU-minutes."]}}